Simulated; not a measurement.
{"formula": "Pr2MoB2O9", "space_group": "P-1", "property": "point defect", "of": {"defect": "O vacancy", "site": ["O", "2i", 0.3595, 0.0552, 0.378]}, "method": {"name": "DD-RSH-CAM supercell at one k-point, with the atoms held where r²SCAN left them after a search in PBEsol, and corrected for its size", "program": "VASP 6.6.1, with our DFT code for the band gap and the permittivities, and pydefect 0.10.1 for the correction", "known_error": "Seven anion vacancies' levels were 0.2 eV from measured ones on average."}, "notes": ["Only the nearest neighbours are listed, so longer bonds may be left out.", "The remaining notes are on the crystal's structure and ground state.", "Pr is calculated as trivalent, with its 4f electrons held in the core, so their moment and levels are left out. Its PAW file is pslibrary's, regenerated with an added f projector that was set by agreement with VASP.", "Pr's filled 4f level can really lie above the anions' bands, and narrow the gap greatly.", "The gap in r²SCAN is usually too narrow, unless a real 4f level lies inside it."], "caution": "Some of these results are doubtful; see the notes after them.", "values": {"host_band_gap_eV": 6.44, "stable_charges": [2, 1, 0], "further_charges_may_be_stable": true, "transition_levels": [{"charges": "+2/+1", "above_valence_band_eV": 3.21, "below_conduction_band_eV": 3.24}, {"charges": "+1/0", "above_valence_band_eV": 4.41, "below_conduction_band_eV": 2.03}]}, "structure": {"cell": {"a": 5.311, "b": 7.036, "c": 10.633, "alpha": 74.89, "beta": 76.24, "gamma": 73.38}, "sites": [["Pr", "2i", 0.1304, 0.4204, 0.3145], ["Pr", "2i", 0.3449, 0.2948, 0.9519], ["Mo", "2i", 0.4666, 0.7905, 0.4193], ["B", "2i", 0.0425, 0.9114, 0.1369], ["B", "2i", 0.2386, 0.7483, 0.8443], ["O", "2i", 0.0248, 0.7182, 0.1448], ["O", "2i", 0.0471, 0.6444, 0.8599], ["O", "2i", 0.1904, 0.9569, 0.8151], ["O", "2i", 0.1925, 0.3165, 0.5567], ["O", "2i", 0.2663, 0.9754, 0.0765], ["O", "2i", 0.2677, 0.7093, 0.5697], ["O", "2i", 0.3595, 0.0552, 0.378], ["O", "2i", 0.4211, 0.6729, 0.2993], ["O", "2i", 0.4897, 0.6366, 0.8656]], "relaxed_in": "r²SCAN", "starting_structure": "a measured one from the Crystallography Open Database"}, "ground_state": {"method": "r²SCAN", "program": "our DFT code", "energy_above_hull_meV_per_atom": 0, "magnetic_order_without_4f_moments": "none"}, "notes_on_the_results": {"notes": ["Charges from +2 to 0 were calculated, in a supercell of 84 atoms whose images lie 10.0 Å apart. There, at one mean-value k-point, away from Γ, VASP relaxed eight defect structures with PBEsol, and then, with r²SCAN, the best at each charge that the defect held. A relaxation stops, often at its first step in the second functional, once it is predicted to gain under 4 meV more in the first or 8 meV in the second, and that gain is counted. One that runs out of steps may have up to 50 meV left. The size correction (after Kumagai and Oba) uses a static permittivity of 9.6 to 11.4 by axis. Of three sites it is on the one that is lowest at a charge of +2, by 0.00 and 0.44 eV in PBEsol. Its other charges were started only there, and on another site its levels may differ. Of the nine sites that O has, only three were calculated.", "VASP then ran DD-RSH-CAM on three of the defect's structures and on the perfect cell, with the atoms held. Those are the states that were stable in r²SCAN or might become so, and the hybrid hasn't tested any other charge. The valence-band top is the perfect cell's highest level, moved by r²SCAN's step from its k-point to the true top, and the gap of 6.4 eV is DD-RSH-CAM's by our DFT code. The 4f electrons of Pr are held in the core, so any band edge, level or trapping that they would bring is left out. DD-RSH-CAM's share of exact exchange falls from 100% at short range to 28% at long range, which is the inverse of the crystal's electronic permittivity, and is half way between at 0.3 Å. Where a band edge is made of d levels whose shell isn't full, DD-RSH-CAM's gap can be far too wide: by 1 to 3 eV in the monoxides from MnO to NiO (Liu et al., 2020, J. Phys.: Condens. Matter 32, 015502). In our tests it is 0.7 eV too wide in TiO₂, whose shell is empty, and in LiCoO₂, whose cobalt has no moment, it is 6.5 eV where HSE06 gives 4.2.", "As the Fermi level rises through the gap, the defect's charge goes from +2 to +1, then 0. (+2/+1) lies 3.21 eV above the valence-band top and 3.24 eV below the conduction-band bottom. (+1/0) lies 4.41 eV above the valence-band top and 2.03 eV below the conduction-band bottom. No negative state was found to be stable in the gap.", "Counting from the valence-band top, the study from r²SCAN's energies, in HSE06's gap of 4.7 eV, has (+2/+1) at 1.97 eV; (+1/0) at 3.33 eV. That puts (+2/+1) 2.76 eV and (+1/0) 1.40 eV below HSE06's conduction-band bottom.", "At a charge of +2, one O atom nearby moves 1.1 Å, to lie between two empty sites, and then has 2 Mo at 1.86 to 1.95 Å, while one other O atom moves 0.6 Å towards the site. At a charge of +1, with one unpaired electron and 85% of the atoms' spin on one Mo, its nearest Mo (at first 1.75 Å away) moves about 0.05 Å outwards. At a charge of 0, its nearest Mo (at first 1.75 Å away) moves about 0.15 Å outwards.", "At a charge of +2, DD-RSH-CAM leaves a force of 1.5 eV/Å, net of any in the perfect cell, on an atom, so that state might gain up to some tenths of an eV by relaxing.", "No run was made at a negative charge, since the search stops where PBEsol shows no level of the defect's own for more electrons, so such a state isn't ruled out."]}, "run_times": {"this_property": ["Our DFT code, r²SCAN DFPT permittivity and Born charges with their ground state (28 atoms, 24 k-points): 2.6 min on 16 vCPUs (AMD EPYC).", "Our DFT code, RPA@r²SCAN dielectric matrix at one q-point with its ground state (28 atoms, 2 k-points, 1,509 empty bands, 150 eV screening cutoff): 41 s on 16 vCPUs (AMD EPYC).", "Our DFT code, DD-RSH-CAM single point (28 atoms, 18 k-points): 1.8 min on 16 vCPUs (AMD EPYC).", "Our DFT code, DD-RSH-CAM's screened stand-in single point with band energies (28 atoms, 18 k-points, bands at 5 k-points): 3.2 min on 16 vCPUs (AMD EPYC).", "Our DFT code, r²SCAN single point (28 atoms, 24 k-points): 22 s on 4 vCPUs (AMD EPYC).", "Our DFT code, HSE06 single point with band energies (28 atoms, 18 k-points, bands at 5 k-points): 2.9 min on 16 vCPUs (AMD EPYC).", "Our DFT code, r²SCAN single point with band energies (28 atoms, 64 k-points, bands at 4 k-points): 13 s on 16 vCPUs (AMD EPYC).", "Our DFT code, r²SCAN DFPT Γ-point phonons, permittivity and Born charges with their ground state (28 atoms, 24 k-points): 31 min on 16 vCPUs (AMD EPYC).", "pydefect, finite-size charge corrections, 10 runs: 2 to 4 s each on 4 vCPUs (AMD EPYC), summing to 29 s.", "Its runs, timed or not, include those on the perfect crystal, and the semilocal search for the defect's structures."]}}